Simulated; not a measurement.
{"formula": "Sb8Te9", "space_group": "R-3m", "property": "lattice thermal conductivity", "of": {"temperature_K": 300}, "method": {"name": "the phonons' Boltzmann equation with three-phonon, four-phonon and isotope scattering but none by electrons, and wave-like tunnelling between branches, on forces from r²SCAN+rVV10", "program": "The DFT code, phono3py 4.13 and FourPhonon 1.3, with our own scripts for the force constants", "known_error": "Our test against measurement left out runs that failed such a check."}, "notes": ["An element's sites are numbered in the order in which the structure lists them.", "The supercells' electrons are smeared by 0.2 eV, which weakens any anomaly that comes from the Fermi surface.", "Wavevectors q are in the reciprocal axes of the conventional cell.", "The values leave out spin–orbit coupling."], "caution": "Some of these results are doubtful; see the notes after them.", "values": {"conductivity_W_per_m_K": null}, "structure": {"cell": {"a": 4.293, "c": 103.94}, "sites": [["Sb", "6c", 0, 0, 0.1179], ["Sb", "6c", 0, 0, 0.174], ["Sb", "6c", 0, 0, 0.3523], ["Sb", "6c", 0, 0, 0.4133], ["Te", "3a", 0, 0, 0], ["Te", "6c", 0, 0, 0.0637], ["Te", "6c", 0, 0, 0.2343], ["Te", "6c", 0, 0, 0.2981], ["Te", "6c", 0, 0, 0.4676]], "relaxed_in": "r²SCAN+rVV10", "starting_structure": "a measured one from the Crystallography Open Database"}, "ground_state": {"method": "r²SCAN+rVV10", "program": "dft", "energy_above_hull_meV_per_atom": 0, "magnetic_order": "none"}, "notes_on_the_results": {"notes": ["The conductivity isn't settled, since much of the heat would pass by tunnelling between modes, which this method overestimates in a crystal of weakly bound layers, chains or molecules.", "The solution itself came to 1.46 W/(m K), as a mean over directions. That and the figures below may be far off, and count as no values. The force constants were fitted to the forces in 82 randomly displaced supercells, without the long-range forces of Born charges, which need a gap.", "By direction, the solution came to 1.87 W/(m K) in the plane of a and b, and 0.63 along c. These values by direction aren't settled, since the mesh of phonons is too coarse for them.", "In r²SCAN+rVV10 the crystal has no gap, or one of under 0.1 eV. Heat that electrons carry, which is most of a good metal's, is left out, and so is their scattering of phonons. In our test, InAs, InSb and black phosphorus, whose calculated gaps are under 0.1 eV, came within 13% of their measured conductivities. Cu, TiC and θ-TaN came within 15% of the lattice's part in published calculations that have that scattering, but W was 4 times as high. Al was about 2 to 3.5 times as high as published even without it. TiN, HfN, TaC and NbC, which were checked for their high values, were 4 to 9 times as high as published lattice parts.", "The heat capacity is 1.25 MJ/(m³ K). In displacements as large as classical thermal motion's, the cubic forces are 21% of the harmonic ones. The strongest bonds set that figure, which says little of a loosely held atom. Over all the modes, most of which carry little heat, the phonons' widths are on average 3.1% of their frequencies. Four-phonon collisions make 11% of the scattering of those that carry the heat.", "Half of the heat is carried by phonons below 37 cm⁻¹, and nine tenths below 118, in a spectrum that reaches 177. Half is carried by free paths of over 9.4 nm, in modes that hold 3.7% of the heat capacity. Half is carried by phonons that are faster than 1.4 km/s, and half by those that live longer than 8.0 ps. These medians follow whichever modes still carry the heat, so more scattering can raise them.", "By frequency, in steps of 20 cm⁻¹ from zero, the shares of the heat are 16, 38, 18, 10, 4, 5 and 4%, with 4% above 140. By branch, counted from the lowest at each wavevector, the first 6 carry 10, 10, 10, 8, 4 and 6%, and the other 45 together 51%.", "These are the 8 modes with the largest shares of the heat on this mesh of 441 wavevectors, each with its number of equivalent wavevectors, its frequency, speed and lifetime, and their joint share: branch 3 at q = (0, 0, 1/3), ×2, 2 cm⁻¹, 2.3 km/s, 1,300 ps, 2.2%; branch 4 at q = (0, 1/7, 1/3), ×6, 22 cm⁻¹, 1.8 km/s, 17 ps, 1.4%; branch 2 at q = (0, 1/7, 1), ×6, 21 cm⁻¹, 1.8 km/s, 20 ps, 1.3%; branch 1 at q = (0, 0, 1/3), ×2, 2 cm⁻¹, 1.9 km/s, 1,100 ps, 1.3%; branch 2 at q = (0, 0, 1/3), ×2, 2 cm⁻¹, 1.9 km/s, 1,100 ps, 1.3%; branch 4 at q = (1/7, 0, 0), ×6, 23 cm⁻¹, 1.8 km/s, 16 ps, 1.2%; branch 2 at q = (0, 1/7, 4/3), ×6, 20 cm⁻¹, 1.7 km/s, 22 ps, 1.2%; branch 1 at q = (0, 1/7, 1), ×6, 20 cm⁻¹, 1.7 km/s, 17 ps, 0.9%. The modes nearest Γ also stand for the longer waves that the mesh misses, so their shares, and those of the lowest frequencies, depend on the mesh.", "It would be 12% higher without four-phonon scattering, the same with one isotope of each element, and 3% lower by relaxation times, which treat every collision as resisting the flow. Tunnelling between modes gives 20% of it, or 0.29 W/(m K), which is left out of the shares of the heat above. Our own correction for the longest sound waves, which phono3py's mesh samples poorly, has taken 27% off the conductivity. In grains of 100 nm, whose walls scatter every phonon, it is 1.30 W/(m K), or 89% as much. Of the heat in those grains, tunnelling aside, half is carried below 41 cm⁻¹ and nine tenths below 120, and the lowest three branches carry 27%. Tunnelling isn't calculated again for the mean values without four-phonon scattering, with one isotope of each element and in grains, but is held at 0.29 W/(m K).", "By the fitted force constants, the lowest optical mode at Γ is 14 cm⁻¹, moving the atoms mostly perpendicular to c, with 50% of its kinetic energy on Te (12% on Te4 and 11% on Te5) and 50% on Sb (17% on Sb3 and 15% on Sb1); and the lowest mode of the waves that double the cell, at q = (0, 0, 3/2), is 8 cm⁻¹, moving the atoms mostly perpendicular to c, with 52% of its kinetic energy on Sb (18% on Sb1 and 17% on Sb2) and 48% on Te (18% on Te5 and 16% on Te3). Under 40 cm⁻¹ the fit can be off by tens of cm⁻¹, and can hide a weak instability.", "A separate calculation of its harmonic spectrum, by frozen waves, found no imaginary mode at its own wavevectors.", "The remaining notes are on the crystal's structure and ground state.", "The ground state's bands, in r²SCAN+rVV10, touch or overlap only slightly, and that functional can close a real gap.", "Spin–orbit coupling takes the ground state's density of states at the Fermi level from 0.01 to 0.03 per eV per atom."]}, "run_times": {"this_property": ["Drawing of randomly displaced supercells: 2 s on 4 vCPUs (AMD EPYC).", "r²SCAN+rVV10 single point, 86 runs: from 35 s (51 atoms, 18 k-points) to 2.8 min (85 atoms, 12 k-points) on 16 vCPUs (AMD EPYC), summing to 91 min.", "phono3py and FourPhonon, phonon Boltzmann transport with three-phonon scattering and randomly sampled four-phonon processes, after a fit of force constants to given forces (17 atoms, 441 three-phonon q-points): 5.8 min on 16 vCPUs (Intel Xeon).", "Together these used 26 vCPU-hours."]}}